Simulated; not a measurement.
{"formula": "Ge2Ta2O7", "space_group": "Cmc2_1", "property": "large polarons", "method": {"name": "r²SCAN, by Fröhlich's model and Feynman's solution of it, from the band masses, the Born charges and the vibrations at Γ", "program": "dft", "known_error": "In our tests on six simple semiconductors and halides, the electrons' coupling lay within 20% of the value that follows from measurements in five (listed by Devreese, arXiv:cond-mat/0004497) and was half of it in CuCl (whose measured phonon we took from memory), and holes, edges of d or f bands and compounds of Pb, Bi or Po weren't tested."}, "notes": ["The values leave out spin–orbit coupling.", "The remaining notes are on the crystal's structure and ground state.", "The gap in r²SCAN is typically 20 to 30% too narrow, by our tests."], "caution": "Some of these results are doubtful; see the notes after them.", "values": {"electron_frohlich_coupling": null, "electron_polaron_binding_meV": null, "electron_polaron_mass_m_e": null, "hole_frohlich_coupling": null, "hole_polaron_binding_meV": null, "hole_polaron_mass_m_e": null, "mean_longitudinal_polar_phonon_meV": null}, "structure": {"cell": {"a": 3.907, "b": 26.117, "c": 5.691}, "sites": [["Ge", "4a", 0, 0.0672, 0], ["Ge", "4a", 0, 0.2116, 0.3516], ["Ta", "4a", 0, 0.3374, 0.4053], ["Ta", "4a", 0, 0.4449, 0.9353], ["O", "4a", 0, 0.0577, 0.3508], ["O", "4a", 0, 0.1495, 0.9347], ["O", "4a", 0, 0.2768, 0.2201], ["O", "4a", 0, 0.2981, 0.6849], ["O", "4a", 0, 0.3863, 0.1219], ["O", "4a", 0, 0.4059, 0.603], ["O", "4a", 0, 0.494, 0.1676]], "relaxed_in": "r²SCAN", "starting_structure": "a calculated one from the Alexandria database"}, "ground_state": {"method": "r²SCAN", "program": "dft", "energy_above_hull_meV_per_atom": 160, "magnetic_order": "none"}, "notes_on_the_results": {"notes": ["A vibration at Γ is imaginary, at 181i cm⁻¹, so the crystal would distort. That vibration's kinetic energy is 58% Ge and 41% O. The model can't be solved with that vibration. ε∞, which doesn't depend on the vibrations, is 5.30."]}, "run_times": {"this_property": ["r²SCAN DFPT Γ-point phonons, permittivity and Born charges with their ground state (22 atoms, 80 k-points, further k-points of its own for the field's response): 8.9 min on 4 vCPUs (Intel Xeon 6975P-C).", "r²SCAN single point with band energies, 2 runs (22 atoms, 40 k-points): 14 s (bands at 56 k-points) and 18 s (bands at 99 k-points) on 16 vCPUs (AMD EPYC).", "r²SCAN single point with band energies (22 atoms, 40 k-points, bands at 1 k-point): 15 s on 4 vCPUs (AMD EPYC).", "Together these used 45 vCPU-minutes."]}}